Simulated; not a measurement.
{"formula": "TiTa3Ge2C2", "space_group": "P3m1", "property": "relaxed structure and formation energy", "method": {"name": "r²SCAN", "program": "dft", "known_error": "On alloys and other crystals with few anions or none in our tests, it missed measured formation enthalpies by 0.05 eV per atom and volumes by 1.5% on average. Its competing phases and elements may have used any of our builds. Put on one zero, their energies agreed within 0.13 meV per atom in nine of ten, but about one magnetic run in fifty ended in another state."}, "notes": ["A learned potential took the relaxation's first steps, and DFT finished it. No distortion of lower symmetry was looked for, except any that an order of spins or orbitals brings, so the crystal may be unstable against one.", "The values with spin–orbit coupling rest on a further run, with no atom moved. All the others leave it out.", "The hull is built from a list of measured and predicted phases of these elements, in the same method. Most of those were relaxed by a learned potential and then loosely by DFT, which in a few left the potential's cell as it was.", "In our tests the cohesive energies of 22 transition metals missed by 0.4 eV per atom on average, and a compound carries its elements' errors in proportion.", "The states at the Fermi level are averaged over about 0.1 eV.", "A label such as Ta1 counts that element's sites, in the structure's order.", "The formation energy is relative to ω-Ti (lower in r²SCAN than its usual form), bcc Ta, diamond Ge and graphite.", "Our list of phases has no other structure of this formula, so none was compared."], "structure": {"cell": {"a": 3.197, "c": 12.595}, "sites": [["Ti", "1a", 0, 0, 0], ["Ta", "1a", 0, 0, 0.3164], ["Ta", "1b", "1/3", "2/3", 0.503], ["Ta", "1b", "1/3", "2/3", 0.8166], ["Ge", "1a", 0, 0, 0.6596], ["Ge", "1b", "1/3", "2/3", 0.1561], ["C", "1c", "2/3", "1/3", 0.4093], ["C", "1c", "2/3", "1/3", 0.9114]], "relaxed_in": "r²SCAN", "before_relaxation": {"source": "a calculated one from the Open Quantum Materials Database", "space_group": "P3m1", "cell": {"a": 3.2, "c": 12.753}, "sites": [["Ti", "1a", 0, 0, 0], ["Ta", "1a", 0, 0, 0.317], ["Ta", "1b", "1/3", "2/3", 0.5027], ["Ta", "1b", "1/3", "2/3", 0.818], ["Ge", "1a", 0, 0, 0.6598], ["Ge", "1b", "1/3", "2/3", 0.156], ["C", "1c", "2/3", "1/3", 0.4097], ["C", "1c", "2/3", "1/3", 0.9117]]}}, "values": {"formation_energy_eV_per_atom": -0.623, "energy_above_hull_meV_per_atom": 10, "cohesive_energy_eV_per_atom": 7.07, "band_gap_eV": 0.0, "states_at_fermi_level_per_eV_per_atom": 0.45, "unenhanced_sommerfeld_coefficient_mJ_per_K2_per_mol_of_atoms": 1.05, "density_g_per_cm3": 11.32, "volume_Å3_per_atom": 13.93, "magnetic_order": "none", "formation_energy_with_spin_orbit_eV_per_atom": -0.623, "band_gap_with_spin_orbit_eV": 0.0, "states_at_fermi_level_with_spin_orbit_per_eV_per_atom": 0.43, "dimensions_of_bonding": 3, "is_polar": true, "nearest_neighbours_Å": {"Ti–C": 2.16, "Ta–C": 2.19, "Ta–Ge": 2.7, "Ti–Ge": 2.7}, "neighbours": {"Ti": "3 C at 2.16 Å, 3 Ge at 2.70 Å, 3 Ta at 2.96 Å and 6 Ti at 3.20 Å", "Ta1 and Ta2": "3 C at 2.19 Å, 3 Ge at 2.70 to 2.74 Å and 9 Ta at 2.99 to 3.20 Å", "Ta3": "3 C at 2.20 Å, 3 Ge at 2.71 Å, 3 Ti at 2.96 Å and 6 Ta at 3.20 Å", "Ge1": "6 Ta (3 at 2.70 and 3 at 2.71 Å) [distorted trigonal prism]", "Ge2": "3 Ti at 2.70 Å and 3 Ta at 2.74 Å", "C1": "6 Ta at 2.19 Å [CTa₆ octahedron, angles 86 to 94°]", "C2": "3 Ti at 2.16 Å and 3 Ta at 2.20 Å [CTi₃Ta₃ octahedron, angles 86 to 96°]"}, "shortest_distances_of_other_pairs_Å": {"Ge–Ge": 3.2}, "lowest_mixture_of_other_formulas": [{"formula": "Ti2Ta4Ge3C3", "space_group": "C2/c", "share_of_atoms": 0.75, "formation_energy_eV_per_atom": -0.665, "structure_is_from": "OQMD"}, {"formula": "Ta6C5", "space_group": "P3_112", "share_of_atoms": 0.125, "formation_energy_eV_per_atom": -0.718, "structure_is_by_analogy": true}, {"formula": "Ta10Ge6C", "space_group": "P-31m", "share_of_atoms": 0.097, "formation_energy_eV_per_atom": -0.458, "structure_is_by_analogy": true}, {"formula": "Ge", "share_of_atoms": 0.028}], "energy_above_that_mixture_meV_per_atom": 10}, "notes_on_the_results": {"notes": ["Through its 3 C, Ti shares edges with 3 Ta, and corners with 6 Ti (Ti–C–Ti 96°) and 3 Ta. Through their 3 C, Ta1 and Ta2 each share edges with 3 Ta, and corners with 9 Ta (Ta–C–Ta 94 to 180°). Through its 3 C, Ta3 shares edges with 3 Ti, and corners with 3 Ti and 6 Ta (Ta–C–Ta 93°). That count leaves out Ge.", "The relaxed crystal is itself among the listed phases, one from OQMD.", "No lower state came from starting with parallel or opposed spins."]}, "run_times": {"relaxation_and_ground_state": ["The learned potential PET-MAD, first guess at the structure, which DFT may not use (8 atoms): 14 s on 4 vCPUs (AMD EPYC).", "r²SCAN single point, 9 runs (8 atoms): from 7 s (363 k-points, light settings) to 18 s (972 k-points) on 4 vCPUs (AMD EPYC), summing to 1.8 min.", "r²SCAN single point, 3 runs (16 atoms, spin-polarised, light settings): from 12 s (225 k-points) to 26 s (288 k-points) on 16 vCPUs (AMD EPYC), summing to 63 s.", "r²SCAN relaxation, 2 runs (8 atoms, 5 steps): 8 s (432 k-points) and 12 s (972 k-points) on 16 vCPUs (AMD EPYC).", "r²SCAN single point with band energies (8 atoms, 576 k-points, bands at 230 k-points): 12 s on 16 vCPUs (AMD EPYC).", "r²SCAN single point with density of states (8 atoms, 225 k-points, 1,800-point k-mesh for the density of states): 20 s on 4 vCPUs (AMD EPYC).", "r²SCAN+SOC single point with density of states (8 atoms, 225 k-points, 1,800-point k-mesh for the density of states): 22 s on 16 vCPUs (AMD EPYC).", "Together these used 41 vCPU-minutes."]}}